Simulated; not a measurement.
{"formula": "Mn3Al4Cr2O12", "space_group": "C2/m", "property": "band gap", "method": {"name": "HSE06, without phonons or spin–orbit coupling", "program": "dft", "known_error": "In our tests on 44 magnetic insulators of 3d metals, HSE06 missed the measured gap, mostly an edge of absorption, by 0.7 eV on average, and was usually too wide."}, "notes": ["Excitations within a partly filled d shell can absorb light far below this gap.", "The remaining notes are on the crystal's structure and ground state.", "r²SCAN+U can choose the wrong magnetic order, or give one to a crystal that really has none."], "caution": "The crystal's structure or ground state is in some doubt; see the notes after the results.", "values": {"band_gap_eV": 4.45, "gap_type": null, "least_direct_gap_eV": null, "sizes_of_the_largest_moments_within_atomic_spheres_μB": {"Mn": 4.03, "Cr": 2.48}}, "structure": {"cell": {"a": 19.451, "b": 5.79, "c": 8.305, "beta": 114.32}, "sites": [["Mn", "4i", 0.0836, 0, 0.7129], ["Mn", "4i", 0.2474, 0, 0.6215], ["Mn", "4i", 0.4173, 0, 0.0465], ["Al", "4e", 0.25, 0.25, 0], ["Al", "4i", 0.1666, 0, 0.1642], ["Al", "8j", 0.0849, 0.2495, 0.3316], ["Cr", "2a", 0, 0, 0], ["Cr", "2d", 0, 0.5, 0.5], ["Cr", "4i", 0.3321, 0, 0.3337], ["O", "4i", 0.0135, 0, 0.2525], ["O", "4i", 0.1567, 0, 0.3859], ["O", "4i", 0.1776, 0, 0.9428], ["O", "4i", 0.3208, 0, 0.0826], ["O", "4i", 0.3444, 0, 0.5859], ["O", "4i", 0.4866, 0, 0.728], ["O", "8j", 0.0841, 0.272, 0.5607], ["O", "8j", 0.0864, 0.2208, 0.1029], ["O", "8j", 0.2464, 0.2219, 0.2263]], "relaxed_in": "r²SCAN+U (U = 1.7 eV on Mn and 1 eV on Cr)", "starting_structure": "a guess, made by putting other elements into another crystal's structure, and relaxing or resizing it with learned potentials"}, "ground_state": {"method": "r²SCAN+U", "program": "dft", "energy_above_hull_meV_per_atom": 0, "band_gap_eV": 3.31, "magnetic_order": "antiferromagnetic"}, "notes_on_the_results": {"notes": ["Whether the gap is direct is left open, since the calculated cell, of 84 atoms, is nearly 6 copies of a smaller one, whose bands it folds together.", "The remaining notes are on the crystal's structure and ground state.", "In rougher runs, whose k-points may differ, another magnetic order lies only 2.2 meV per Mn or Cr atom above the one that is given, and has a gap in r²SCAN+U that is about 0.5 eV narrower."]}, "run_times": {"this_property": ["HSE06 single point with band energies (84 atoms, 6 k-points, bands at 2 k-points, spin-polarised): 86 s on 32 vCPUs (AMD EPYC)."]}}